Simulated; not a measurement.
{"what": "The least recoil energy that knocks I off a surface, as in sputtering and in the ion step of plasma atomic layer etching", "surface": "Si(100)-(2×1), with one H on each dimer atom, then modified (H replaced by I: 8 in the cell, or 6.8 per nm²)", "kick": "It's given to the I atom, along the outward normal.", "series": "Other records change the material, its ending, the modifier, its coverage, the kicked atoms or the angle.", "method": "Born–Oppenheimer molecular dynamics in plane-wave PAW DFT, with r²SCAN in VASP, a cutoff of 400 eV and no dipole correction. It has a shifted 2×2 mesh, Gaussian smearing of 0.08 eV, whose free energy it follows, and the PAW files H, I and Si.", "search": "The kicked atoms are given one common velocity, and the rest start still, at 0 K. Velocity Verlet moves them on VASP's forces, with no thermostat and a time step that keeps each move under about 0.1 Å. As bonds stretch, the electrons are solved again from spin-polarised starts, and a lower state is taken. A trial near the threshold then goes back to about where that state became the lower. The energy that it still gains is added to the outward motion of the kicked atoms and their ligands. A trial ends once the leading atom has turned back, or has come clear, with whatever it carries, by 2.5 Å more than the covalent radii's sum and at least 4 Å, or by 0.8 Å less once it's over the whole slab and pulled by under 0.2 eV/Å. One that does neither in 1.6 ps or 700 steps, or that nears the slab's next image, counts as not leaving. One that is clear counts as leaving if it has energy to spare. That is its kinetic energy along the normal, less the binding that remains and the numerical drift of the total energy, of which a hot molecule, or one with atoms that weren't kicked, is charged only its rise's share. The binding comes from the slab and the fragment calculated apart, each neutral and as it stands. Kicks are tried until one that takes it off and one that doesn't lie within 6%. That assumes that a stronger kick never does less, which can fail where the atom runs into others or can take them with it. Where that seemed likely, a weaker kick was tried too.", "limits": "This is one site and one direction, and counts only the first flight. What leaves is taken to be neutral, and the electrons stay in their lowest state that was found. Their total spin is free to change, which a real flight may be too quick for, and would then cost more. There are no vibrations, which would spread the threshold, and no spin–orbit coupling, which would lower it for a heavy open-shell atom. It isn't the ion energy at which sputtering begins, since an ion passes on only part of its energy, and that has to be turned outwards.", "check_against_measurements": "Three thresholds in r²SCAN were checked against electron-beam damage. A threshold's largest part is the energy to free an atom, which was checked by 24 elements' cohesive energies, without zero-point or spin–orbit terms. In r²SCAN those are a mean of 0.36 eV (6%) off, and the differences between elements 0.51 eV (25%), of which 94% have the right sign. The three thresholds meet the marks that were set beforehand, but those differences miss theirs, of 20%, so a comparison between elemental solids is rough. Its bonds to other elements weren't checked.", "slab": "H₁₆I₈Si₅₆, over 118 Å². The slab was cut from the bulk crystal, with 7 atomic layers and an H-capped back. The lowest 2 layers and their H are held. Of the surface before its modification: This is the flat monohydride, whereas a wafer that was last cleaned in HF is rougher and richer in H. The modified layer is the lowest, in r²SCAN+rVV10 in our DFT code, of those that learned potentials proposed after 7,482 trial structures. A plasma leaves a layer that is less ordered, and often thicker. Its lattice is r²SCAN+rVV10's, from our DFT code. Its free atoms were relaxed in r²SCAN in VASP, to a largest force of 0.03 eV/Å.", "threshold_in_r²SCAN": {"eV": 3.57, "between_eV": [3.537, 3.732], "found": "where the spare energy vanishes, by interpolation", "the_I_leaves_just_above_it_as": "I", "ratio_to_the_frozen_removal_energy": 1.3}, "the_kicked_atoms": {"about": "In r²SCAN, before the kick. Bonds are judged by distance, up to 1.25 times the covalent radii's sum, but none is counted between a compound's cations, and only one for an H on a non-metal. Bader's charges scatter by about 0.1 e between like atoms, and divide a bond between the host's own atoms unreliably.", "kicked_mass_Da": 126.9, "depth_of_the_I_under_the_highest_atom_Å": 0.0, "bonds_to_the_rest_Å": {"I–Si": [2.46]}, "Bader_charges_e": {"the_kicked_I": -0.48, "mean_of_the_atoms_that_hold_it": {"Si": 0.45}}, "the_slab's_gap_on_these_k_points_eV": 1.43}, "frozen_removal_energy": {"about": "The energy to take the kicked atoms far away with every atom frozen, theirs and the slab's, as single points on the r²SCAN structure. The slab and the free atoms are each neutral, and each the lowest that a few starting spins led to. The other methods start from r²SCAN's electronic states, and only rVV10 has long-range dispersion. Nothing relaxes, so it's more than a desorption energy.", "eV": {"r²SCAN": 2.74, "r²SCAN+rVV10": 2.97, "PBEsol": 3.06, "RPBE": 2.28, "HSE06": 2.71}, "the_methods": "agree that it costs energy", "spread_eV": 0.79, "spread_%_of_r²SCAN's": 28.6, "moments_in_r²SCAN_μB": {"free I": 1, "the slab that is left": 1.0}}, "trials_in_r²SCAN": [{"kick_eV": 3.537, "outcome": "I comes clear, but would fall back", "after_fs": 199, "steps_calculated": 52, "highest_rise_Å": 2.54, "kinetic_energy_along_the_normal_eV": 0.32, "binding_that_remains_eV": 0.33, "spare_eV": -0.03, "gained_by_changes_of_spin_state_eV": 0.04, "drift_of_the_total_energy_%_of_the_kick": 0.7}, {"kick_eV": 3.732, "outcome": "I leaves", "after_fs": 187, "steps_calculated": 49, "highest_rise_Å": 2.63, "kinetic_energy_along_the_normal_eV": 0.51, "binding_that_remains_eV": 0.3, "spare_eV": 0.18, "gained_by_changes_of_spin_state_eV": 0.03, "drift_of_the_total_energy_%_of_the_kick": 0.7}, {"kick_eV": 4.142, "outcome": "I leaves", "after_fs": 158, "steps_calculated": 44, "highest_rise_Å": 2.66, "kinetic_energy_along_the_normal_eV": 0.95, "binding_that_remains_eV": 0.25, "spare_eV": 0.67, "gained_by_changes_of_spin_state_eV": 0.02, "drift_of_the_total_energy_%_of_the_kick": 0.6}], "the_slowest_flight_that_left": {"about": "In r²SCAN, after the kick of 3.732 eV. The rise, the kinetic energy and the pull are along the normal, for the centre of mass of the kicked atoms with any ligands that hung on them, less any that have broken away. Their moment is that within the PAW spheres, which hold only part of it.", "columns": ["fs", "rise_Å", "kinetic_energy_eV", "the_cell's_potential_energy_eV", "pull_back_eV_per_Å", "moment_μB"], "rows": [[23.62, 0.54, 3.03, 0.63, 1.83, 0.0], [47.47, 1.01, 2.15, 1.38, 1.85, 0.0], [79.26, 1.52, 1.27, 2.27, 1.56, 0.0], [122.98, 2.03, 0.71, 2.82, 0.58, 0.37], [174.65, 2.53, 0.53, 2.65, 0.22, 0.41]], "hardest_pull_eV_per_Å": 1.88, "at_a_rise_of_Å": 0.71, "as_I_comes_clear": {"angle_from_the_normal_deg": 2, "kinetic_energy_of_its_sideways_motion_eV": 0.0, "kinetic_energy_of_the_slab_eV": 0.55, "largest_move_of_an_atom_of_the_slab_Å": 0.29}}, "least_energy_of_a_particle_that_could_give_the_kick": {"about": "By the kinematics of one elastic head-on collision, from the r²SCAN threshold. They hold only for one direct hit from behind the atom, as by an electron that has crossed a thin foil, and aren't thresholds for a plasma's ions.", "an_ion_eV": {"He": 30.1, "Ne": 7.53, "Ar": 4.9, "Kr": 3.72, "Xe": 3.57}, "an_electron_keV": 176.0}, "tests_of_the_method": {"The frozen removal energy in r²SCAN on a Γ-centred 3×3 mesh": {"eV": 2.74, "difference_eV": 0.0, "difference_%": 0.0}}, "structure": {"about": "In Å, with atoms counted from 0.", "cell": [[10.872, 0.0, 0.0], [0.0, 10.872, 0.0], [0.0, 0.0, 25.4]], "symbols": ["Si", "Si", "Si", "Si", "Si", "Si", "Si", "Si", "Si", "Si", "Si", "Si", "Si", "Si", "Si", "Si", "H", "H", "H", "H", "H", "H", "H", "H", "H", "H", "H", "H", "H", "H", "H", "H", "Si", "Si", "Si", "Si", "Si", "Si", "Si", "Si", "Si", "Si", "Si", "Si", "Si", "Si", "Si", "Si", "Si", "Si", "Si", "Si", "Si", "Si", "Si", "Si", "Si", "Si", "Si", "Si", "Si", "Si", "Si", "Si", "Si", "Si", "Si", "Si", "Si", "Si", "Si", "Si", "I", "I", "I", "I", "I", "I", "I", "I"], "positions": [[5.436, 5.436, 2.928], [8.154, 8.154, 2.928], [5.436, 0.0, 2.928], [8.154, 2.718, 2.928], [0.0, 5.436, 2.928], [2.718, 8.154, 2.928], [0.0, 0.0, 2.928], [2.718, 2.718, 2.928], [9.513, 6.795, 4.287], [1.359, 9.513, 4.287], [9.513, 1.359, 4.287], [1.359, 4.077, 4.287], [4.077, 6.795, 4.287], [6.795, 9.513, 4.287], [4.077, 1.359, 4.287], [6.795, 4.077, 4.287], [4.63, 4.63, 2.006], [6.242, 6.242, 2.006], [7.348, 7.348, 2.006], [8.959, 8.959, 2.006], [4.632, 10.068, 2.0], [6.239, 0.804, 2.0], [7.35, 1.914, 2.0], [8.957, 3.522, 2.0], [0.804, 6.239, 2.0], [10.068, 4.632, 2.0], [3.522, 8.957, 2.0], [1.914, 7.35, 2.0], [0.806, 0.806, 2.006], [10.066, 10.066, 2.006], [1.912, 1.912, 2.006], [3.524, 3.524, 2.006], [8.178, 5.412, 5.653], [0.022, 8.131, 5.634], [8.13, 0.024, 5.653], [10.849, 2.74, 5.634], [2.694, 5.46, 5.653], [5.413, 8.176, 5.634], [2.742, 10.848, 5.653], [5.458, 2.696, 5.634], [1.347, 6.807, 7.082], [4.09, 9.5, 7.082], [1.35, 1.368, 6.917], [4.086, 4.069, 6.917], [6.786, 6.804, 6.917], [9.521, 9.504, 6.917], [6.782, 1.372, 7.082], [9.525, 4.065, 7.082], [0.0, 5.436, 8.481], [2.718, 8.154, 8.481], [0.0, 0.001, 8.235], [2.718, 2.718, 8.235], [5.436, 5.436, 8.235], [8.154, 8.154, 8.235], [5.436, 0.0, 8.481], [8.154, 2.718, 8.481], [4.117, 6.696, 9.72], [6.894, 9.472, 9.72], [3.978, 1.4, 9.72], [6.754, 4.177, 9.72], [9.413, 6.836, 9.72], [1.318, 9.612, 9.72], [9.553, 1.26, 9.72], [1.458, 4.036, 9.72], [3.288, 4.866, 10.996], [5.884, 7.706, 10.851], [2.148, 0.57, 10.996], [4.988, 3.166, 10.85], [7.584, 6.006, 10.996], [10.424, 8.601, 10.85], [8.724, 10.302, 10.996], [0.448, 2.27, 10.851], [3.097, 5.058, 13.443], [-0.464, 3.183, 12.931], [8.533, 10.493, 13.443], [2.341, 0.379, 13.442], [7.776, 5.815, 13.442], [11.338, 7.689, 12.93], [5.902, 2.253, 12.93], [4.972, -2.253, 12.931]], "held_atoms": [0, 1, 2, 3, 4, 5, 6, 7, 8, 9, 10, 11, 12, 13, 14, 15, 16, 17, 18, 19, 20, 21, 22, 23, 24, 25, 26, 27, 28, 29, 30, 31], "kicked_atoms": [72], "direction_of_the_kick": [0, 0, 1], "moves_of_over_0.2_Å_by_the_end_of_the_trial_at_3.732_eV": {"Si 67": [-0.02, 0.03, 0.28], "I 72": [0.05, -0.05, 2.63], "I 78": [0.06, -0.06, 0.28]}}, "run_times": ["r²SCAN relaxation in VASP (80 atoms): 197 s on 32 vCPUs (AMD EPYC).", "single point in VASP (r²SCAN), 7 runs (79 to 80 atoms): 59 to 356 s each on 32 vCPUs (AMD EPYC, Intel Xeon).", "single points of a free atom or molecule in VASP, in several spin states (r²SCAN) (1 atoms): 58 s on 16 vCPUs (Intel Xeon).", "a leg of a r²SCAN trajectory in VASP, 3 runs (80 atoms): 2,752 to 4,021 s each on 32 vCPUs (AMD EPYC).", "single points in VASP (r²SCAN, r²SCAN+rVV10, PBEsol, RPBE), 2 runs (79 to 80 atoms): 178 to 282 s each on 32 vCPUs (AMD EPYC, Intel Xeon).", "single points of a free atom or molecule in VASP, in several spin states (r²SCAN, r²SCAN+rVV10, PBEsol, RPBE) (1 atoms): 73 s on 16 vCPUs (AMD EPYC).", "r²SCAN single point in VASP, with Bader's charges by critic2 (80 atoms): 116 s on 32 vCPUs (Intel Xeon).", "single points in VASP (r²SCAN, HSE06), 2 runs (79 to 80 atoms): 834 to 1,248 s each on 32 vCPUs (AMD EPYC).", "single points of a free atom or molecule in VASP, in several spin states (r²SCAN, HSE06) (1 atoms): 51 s on 16 vCPUs (AMD EPYC)."]}